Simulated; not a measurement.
{"series": "The ions of Ti(NMe2)X, in the gas", "what_changes": "the ligand X", "about": "These values are gathered from the members' own records, and the series may have further members that aren't given here. A pair of members is compared in the methods that have both. The methods disagree on it if two put it in opposite orders, each by more than any stated margin, and it's otherwise too close to tell if one is within that margin. Signs are counted likewise. A percentage is null where the mean size is within the margin. Agreement between methods doesn't show that they're right.", "quantities": [{"quantity": "the vertical ionisation energy, in eV", "methods_and_checks": ["Single points in PySCF, in a triple-zeta basis with diffuse functions (quadruple zeta for CCSD(T)), on ωB97X-D3(BJ) structures, with a shared spin–orbit shift and, unless the value is vertical, zero-point energy. A member may never have been made. The check that follows covers only the members that are marked as within it. On 24 measured vertical ionisation energies of transition metals' compounds (d⁰ and d¹⁰ halides and oxides, metallocenes and two carbonyls), ωB97M-V is off by a mean of 0.22 eV (2.3%), which passes the limit of 5% that was set beforehand, as do its trends."], "members": [{"member": "TiCp(NMe2) (X = Cp)", "ωB97M-V": 5.86, "PBE0-D3(BJ)": 5.83, "r²SCAN-D4": 5.84, "B2GP-PLYP-D3(BJ)": 5.74, "CCSD(T)": 5.84}, {"member": "TiF(NMe2) (X = F)", "ωB97M-V": 6.64, "PBE0-D3(BJ)": 6.67, "r²SCAN-D4": 6.67, "B2GP-PLYP-D3(BJ)": 6.67, "CCSD(T)": 6.67}, {"member": "TiCl(NMe2) (X = Cl)", "ωB97M-V": 6.86, "PBE0-D3(BJ)": 6.84, "r²SCAN-D4": 6.82, "B2GP-PLYP-D3(BJ)": 6.81, "CCSD(T)": 6.83}, {"member": "Ti(NH2)(NMe2) (X = NH2, amido)", "note": "Ti(NH2)(NMe2) keeps 1 imaginary mode, of up to 124i cm⁻¹, which pushing the atoms that way didn't remove.", "ωB97M-V": 6.07, "PBE0-D3(BJ)": 6.09, "r²SCAN-D4": 6.1, "B2GP-PLYP-D3(BJ)": 6.03, "CCSD(T)": 6.1}, {"member": "Ti(NMe2)2 (X = NMe2, dimethylamido)", "ωB97M-V": 5.8, "PBE0-D3(BJ)": 5.82, "r²SCAN-D4": 5.83, "B2GP-PLYP-D3(BJ)": 5.73, "CCSD(T)": 5.82}, {"member": "Ti(NMe2)(OH) (X = OH, hydroxo)", "ωB97M-V": 6.27, "PBE0-D3(BJ)": 6.3, "r²SCAN-D4": 6.31, "B2GP-PLYP-D3(BJ)": 6.24, "CCSD(T)": 6.3}], "agreement": {"margin": 0.05, "all methods": {"on_each_member's_sign": {"agree": 6, "disagree": 0}, "on_each_pair's_order": {"agree": 14, "disagree": 0, "too_close_to_tell": 1}}, "PBE0-D3(BJ) against ωB97M-V": {"on_each_member's_sign": {"agree": 6, "disagree": 0}, "on_each_pair's_order": {"agree": 14, "disagree": 0, "too_close_to_tell": 1}, "mean_difference": 0.00833, "mean_absolute_difference_as_percent_of_the_mean_size": 0.4, "mean_absolute_difference_in_changes_between_members_as_percent_of_their_mean_size": 5.7}, "r²SCAN-D4 against ωB97M-V": {"on_each_member's_sign": {"agree": 6, "disagree": 0}, "on_each_pair's_order": {"agree": 14, "disagree": 0, "too_close_to_tell": 1}, "mean_difference": 0.0117, "mean_absolute_difference_as_percent_of_the_mean_size": 0.5, "mean_absolute_difference_in_changes_between_members_as_percent_of_their_mean_size": 7.0}, "B2GP-PLYP-D3(BJ) against ωB97M-V": {"on_each_member's_sign": {"agree": 6, "disagree": 0}, "on_each_pair's_order": {"agree": 14, "disagree": 0, "too_close_to_tell": 1}, "mean_difference": -0.0467, "mean_absolute_difference_as_percent_of_the_mean_size": 0.9, "mean_absolute_difference_in_changes_between_members_as_percent_of_their_mean_size": 11.2}, "CCSD(T) against ωB97M-V": {"on_each_member's_sign": {"agree": 6, "disagree": 0}, "on_each_pair's_order": {"agree": 14, "disagree": 0, "too_close_to_tell": 1}, "mean_difference": 0.01, "mean_absolute_difference_as_percent_of_the_mean_size": 0.4, "mean_absolute_difference_in_changes_between_members_as_percent_of_their_mean_size": 5.9}}}, {"quantity": "the adiabatic ionisation energy, in eV", "methods_and_checks": ["Single points in PySCF, in a triple-zeta basis with diffuse functions (quadruple zeta for CCSD(T)), on ωB97X-D3(BJ) structures, with a shared spin–orbit shift and, unless the value is vertical, zero-point energy. A member may never have been made. Each ion has the lowest form that any start reached. Other isomers weren't searched for, and may lie lower. The check that follows covers only the members that are marked as within it. On 23 measured adiabatic ionisation energies of transition metals' compounds (small oxides, carbonyls, Cp compounds and three monofluorides), ωB97M-V is off by a mean of 0.22 eV (2.9%), which passes the limit of 5% that was set beforehand, as do its trends."], "members": [{"member": "TiCp(NMe2) (X = Cp)", "ωB97M-V": 5.62, "PBE0-D3(BJ)": 5.57, "r²SCAN-D4": 5.57, "B2GP-PLYP-D3(BJ)": 5.5, "CCSD(T)": 5.56}, {"member": "TiF(NMe2) (X = F)", "ωB97M-V": 6.5, "PBE0-D3(BJ)": 6.52, "r²SCAN-D4": 6.55, "B2GP-PLYP-D3(BJ)": 6.48, "CCSD(T)": 6.53}, {"member": "TiCl(NMe2) (X = Cl)", "ωB97M-V": 6.69, "PBE0-D3(BJ)": 6.68, "r²SCAN-D4": 6.66, "B2GP-PLYP-D3(BJ)": 6.6, "CCSD(T)": 6.66}, {"member": "Ti(NH2)(NMe2) (X = NH2, amido)", "note": "Ti(NH2)(NMe2) keeps 1 imaginary mode, of up to 124i cm⁻¹, which pushing the atoms that way didn't remove.", "ωB97M-V": 5.99, "PBE0-D3(BJ)": 6.01, "r²SCAN-D4": 6.05, "B2GP-PLYP-D3(BJ)": 5.96, "CCSD(T)": 6.04}, {"member": "Ti(NMe2)2 (X = NMe2, dimethylamido)", "ωB97M-V": 5.7, "PBE0-D3(BJ)": 5.73, "r²SCAN-D4": 5.77, "B2GP-PLYP-D3(BJ)": 5.66, "CCSD(T)": 5.75}, {"member": "Ti(NMe2)(OH) (X = OH, hydroxo)", "ωB97M-V": 6.12, "PBE0-D3(BJ)": 6.14, "r²SCAN-D4": 6.14, "B2GP-PLYP-D3(BJ)": 6.09, "CCSD(T)": 6.14}], "agreement": {"margin": 0.05, "all methods": {"on_each_member's_sign": {"agree": 6, "disagree": 0}, "on_each_pair's_order": {"agree": 15, "disagree": 0}}, "PBE0-D3(BJ) against ωB97M-V": {"on_each_member's_sign": {"agree": 6, "disagree": 0}, "on_each_pair's_order": {"agree": 15, "disagree": 0}, "mean_difference": 0.005, "mean_absolute_difference_as_percent_of_the_mean_size": 0.4, "mean_absolute_difference_in_changes_between_members_as_percent_of_their_mean_size": 6.2}, "r²SCAN-D4 against ωB97M-V": {"on_each_member's_sign": {"agree": 6, "disagree": 0}, "on_each_pair's_order": {"agree": 15, "disagree": 0}, "mean_difference": 0.02, "mean_absolute_difference_as_percent_of_the_mean_size": 0.8, "mean_absolute_difference_in_changes_between_members_as_percent_of_their_mean_size": 11.4}, "B2GP-PLYP-D3(BJ) against ωB97M-V": {"on_each_member's_sign": {"agree": 6, "disagree": 0}, "on_each_pair's_order": {"agree": 15, "disagree": 0}, "mean_difference": -0.055, "mean_absolute_difference_as_percent_of_the_mean_size": 0.9, "mean_absolute_difference_in_changes_between_members_as_percent_of_their_mean_size": 8.8}, "CCSD(T) against ωB97M-V": {"on_each_member's_sign": {"agree": 6, "disagree": 0}, "on_each_pair's_order": {"agree": 15, "disagree": 0}, "mean_difference": 0.01, "mean_absolute_difference_as_percent_of_the_mean_size": 0.7, "mean_absolute_difference_in_changes_between_members_as_percent_of_their_mean_size": 10.2}}}, {"quantity": "the adiabatic electron affinity, in eV", "methods_and_checks": ["Single points in PySCF, in a triple-zeta basis with diffuse functions (quadruple zeta for CCSD(T)), on ωB97X-D3(BJ) structures, with a shared spin–orbit shift and, unless the value is vertical, zero-point energy. A member may never have been made. Each ion has the lowest form that any start reached. Other isomers weren't searched for, and may lie lower. The check that follows covers only the members that are marked as within it. On 36 measured adiabatic electron affinities of transition metals' compounds (mostly oxides and carbonyls, with only two halides), ωB97M-V is off by a mean of 0.20 eV (9.8%), which passes the limit of 12% that was set beforehand, as do its trends."], "members": [{"member": "TiCp(NMe2) (X = Cp)", "note": "The methods disagree on the spin of TiCp(NMe2)⁻: the doublet is lower in ωB97M-V, by up to 0.03 eV. The relaxed TiCp(NMe2)⁻ is taken as the quartet in every method. TiCp(NMe2)⁻ holds its electron so weakly that more diffuse functions might bind it markedly more.", "ωB97M-V": 0.02, "PBE0-D3(BJ)": 0.22, "r²SCAN-D4": 0.28, "B2GP-PLYP-D3(BJ)": 0.09}, {"member": "TiF(NMe2) (X = F)", "note": "In the reference determinant of CCSD(T), TiF(NMe2)⁻ is a mixture of spins (⟨S²⟩ is 0.99, against 0.75 for a pure doublet), which makes CCSD(T) and B2GP-PLYP-D3(BJ) less sure.", "ωB97M-V": 0.65, "PBE0-D3(BJ)": 0.47, "r²SCAN-D4": 0.42, "B2GP-PLYP-D3(BJ)": 0.45, "CCSD(T)": 0.71}, {"member": "TiCl(NMe2) (X = Cl)", "note": "The methods disagree on the spin of TiCl(NMe2)⁻: the quartet is lower in r²SCAN-D4, by up to 0.03 eV. The relaxed TiCl(NMe2)⁻ is taken as the doublet in every method. In the reference determinant of CCSD(T), TiCl(NMe2)⁻ is a mixture of spins (⟨S²⟩ is 1.13, against 0.75 for a pure doublet), which makes CCSD(T) and B2GP-PLYP-D3(BJ) less sure.", "ωB97M-V": 0.79, "PBE0-D3(BJ)": 0.57, "r²SCAN-D4": 0.53, "B2GP-PLYP-D3(BJ)": 0.54, "CCSD(T)": 0.8}, {"member": "Ti(NH2)(NMe2) (X = NH2, amido)", "note": "Ti(NH2)(NMe2) keeps 1 imaginary mode, of up to 124i cm⁻¹, which pushing the atoms that way didn't remove. In the reference determinant of CCSD(T), Ti(NH2)(NMe2)⁻ is a mixture of spins (⟨S²⟩ is 1.21, against 0.75 for a pure doublet), which makes CCSD(T) and B2GP-PLYP-D3(BJ) less sure.", "ωB97M-V": 0.4, "PBE0-D3(BJ)": 0.27, "r²SCAN-D4": 0.21, "B2GP-PLYP-D3(BJ)": 0.22, "CCSD(T)": 0.46}, {"member": "Ti(NMe2)2 (X = NMe2, dimethylamido)", "note": "In the reference determinant of CCSD(T), Ti(NMe2)2⁻ is a mixture of spins (⟨S²⟩ is 1.24, against 0.75 for a pure doublet), which makes CCSD(T) and B2GP-PLYP-D3(BJ) less sure.", "ωB97M-V": 0.4, "PBE0-D3(BJ)": 0.25, "r²SCAN-D4": 0.19, "B2GP-PLYP-D3(BJ)": 0.18, "CCSD(T)": 0.44}, {"member": "Ti(NMe2)(OH) (X = OH, hydroxo)", "note": "In the reference determinant of CCSD(T), Ti(NMe2)(OH)⁻ is a mixture of spins (⟨S²⟩ is 1.08, against 0.75 for a pure doublet), which makes CCSD(T) and B2GP-PLYP-D3(BJ) less sure.", "ωB97M-V": 0.43, "PBE0-D3(BJ)": 0.28, "r²SCAN-D4": 0.23, "B2GP-PLYP-D3(BJ)": 0.24, "CCSD(T)": 0.48}], "agreement": {"margin": 0.05, "all methods": {"on_each_member's_sign": {"agree": 5, "disagree": 0, "too_close_to_tell": 1}, "on_each_pair's_order": {"agree": 9, "disagree": 2, "too_close_to_tell": 4}}, "PBE0-D3(BJ) against ωB97M-V": {"on_each_member's_sign": {"agree": 5, "disagree": 0, "too_close_to_tell": 1}, "on_each_pair's_order": {"agree": 10, "disagree": 0, "too_close_to_tell": 5}, "mean_difference": -0.105, "mean_absolute_difference_as_percent_of_the_mean_size": 38.3, "mean_absolute_difference_in_changes_between_members_as_percent_of_their_mean_size": 48.6}, "r²SCAN-D4 against ωB97M-V": {"on_each_member's_sign": {"agree": 5, "disagree": 0, "too_close_to_tell": 1}, "on_each_pair's_order": {"agree": 9, "disagree": 2, "too_close_to_tell": 4}, "mean_difference": -0.138, "mean_absolute_difference_as_percent_of_the_mean_size": 50.2, "mean_absolute_difference_in_changes_between_members_as_percent_of_their_mean_size": 59.0}, "B2GP-PLYP-D3(BJ) against ωB97M-V": {"on_each_member's_sign": {"agree": 5, "disagree": 0, "too_close_to_tell": 1}, "on_each_pair's_order": {"agree": 12, "disagree": 0, "too_close_to_tell": 3}, "mean_difference": -0.162, "mean_absolute_difference_as_percent_of_the_mean_size": 41.3, "mean_absolute_difference_in_changes_between_members_as_percent_of_their_mean_size": 37.4}, "CCSD(T) against ωB97M-V": {"on_each_member's_sign": {"agree": 5, "disagree": 0}, "on_each_pair's_order": {"agree": 7, "disagree": 0, "too_close_to_tell": 3}, "mean_difference": 0.044, "mean_absolute_difference_as_percent_of_the_mean_size": 8.2, "mean_absolute_difference_in_changes_between_members_as_percent_of_their_mean_size": 11.7}}}, {"quantity": "the peak of the total cross section for ionisation by electrons, in Å²", "methods_and_checks": ["The binary-encounter-Bethe (BEB) model, on PySCF's Hartree–Fock orbitals with its threshold moved to DFT's ionisation energy, or on G₀W₀'s levels from ωB97X-D3(BJ). Both have core potentials beyond Ne. On 1 measured peak cross section of a transition metal's compound, BEB on Hartree–Fock's levels is off by 0.30 Å² (2.0%), but that is too few to judge."], "members": [{"member": "TiCp(NMe2) (X = Cp)", "BEB on Hartree–Fock's levels": 22.8, "BEB on G₀W₀'s levels": 26.1}, {"member": "TiF(NMe2) (X = F)", "BEB on Hartree–Fock's levels": 12.1, "BEB on G₀W₀'s levels": 14.0}, {"member": "TiCl(NMe2) (X = Cl)", "BEB on Hartree–Fock's levels": 14.6, "BEB on G₀W₀'s levels": 16.6}, {"member": "Ti(NH2)(NMe2) (X = NH2, amido)", "note": "Ti(NH2)(NMe2) keeps 1 imaginary mode, of up to 124i cm⁻¹, which pushing the atoms that way didn't remove.", "BEB on Hartree–Fock's levels": 14.6, "BEB on G₀W₀'s levels": 16.8}, {"member": "Ti(NMe2)2 (X = NMe2, dimethylamido)", "BEB on Hartree–Fock's levels": 19.9, "BEB on G₀W₀'s levels": 23.0}, {"member": "Ti(NMe2)(OH) (X = OH, hydroxo)", "BEB on Hartree–Fock's levels": 13.5, "BEB on G₀W₀'s levels": 15.6}], "agreement": {"BEB on G₀W₀'s levels against BEB on Hartree–Fock's levels": {"on_each_member's_sign": {"agree": 6, "disagree": 0}, "on_each_pair's_order": {"agree": 14, "disagree": 0, "too_close_to_tell": 1}, "mean_difference": 2.43, "mean_absolute_difference_as_percent_of_the_mean_size": 15.0, "mean_absolute_difference_in_changes_between_members_as_percent_of_their_mean_size": 14.3}}}, {"quantity": "the mean static electronic polarisability, in Å³", "methods_and_checks": ["ωB97M-V without its VV10 term, in PySCF, with all electrons in x2c-TZVPPall and diffuse functions. The polarisability is the electronic part alone, from the dipole in small static fields. The check that follows covers only the members that are marked as within it. On 16 measured polarisabilities (of hydrides, halides, three metallocenes and OsO4), ωB97M-V is off by a mean of 0.31 Å³ (3.6%), which passes the limit of 6% that was set beforehand, as do its trends."], "members": [{"member": "TiCp(NMe2) (X = Cp)", "ωB97M-V": 18.8}, {"member": "TiF(NMe2) (X = F)", "ωB97M-V": 13.4}, {"member": "TiCl(NMe2) (X = Cl)", "ωB97M-V": 14.4}, {"member": "Ti(NH2)(NMe2) (X = NH2, amido)", "note": "Ti(NH2)(NMe2) keeps 1 imaginary mode, of up to 124i cm⁻¹, which pushing the atoms that way didn't remove.", "ωB97M-V": 15.9}, {"member": "Ti(NMe2)2 (X = NMe2, dimethylamido)", "ωB97M-V": 20.0}, {"member": "Ti(NMe2)(OH) (X = OH, hydroxo)", "ωB97M-V": 14.1}]}]}